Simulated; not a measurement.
{"formula": "Zr2TaZn6", "space_group": "P6/mmm", "property": "relaxed structure and formation energy", "method": {"name": "r²SCAN", "program": "dft", "known_error": "On alloys and other crystals with few anions or none in our tests, it missed measured formation enthalpies by 0.05 eV per atom and volumes by 1.5% on average. Its competing phases and elements may have used any of our builds. Put on one zero, their energies agreed within 0.13 meV per atom in nine of ten, but about one magnetic run in fifty ended in another state."}, "notes": ["A learned potential took the relaxation's first steps, and DFT finished it. No distortion of lower symmetry was looked for, except any that an order of spins or orbitals brings, so the crystal may be unstable against one.", "The values with spin–orbit coupling rest on a further run, with no atom moved. All the others leave it out.", "The hull is built from a list of measured and predicted phases of these elements, in the same method. Most of those were relaxed by a learned potential and then loosely by DFT, which in a few left the potential's cell as it was.", "In our tests the cohesive energies of 22 transition metals missed by 0.4 eV per atom on average, and a compound carries its elements' errors in proportion.", "The states at the Fermi level are averaged over about 0.1 eV.", "The formation energy is relative to ω-Zr (lower in r²SCAN than its usual form), bcc Ta and hcp Zn.", "Our list of phases has no other structure of this formula, so none was compared."], "values": {"formation_energy_eV_per_atom": -0.217, "energy_above_hull_meV_per_atom": 86, "cohesive_energy_eV_per_atom": 3.35, "band_gap_eV": 0.0, "states_at_fermi_level_per_eV_per_atom": 0.67, "unenhanced_sommerfeld_coefficient_mJ_per_K2_per_mol_of_atoms": 1.59, "density_g_per_cm3": 8.58, "volume_Å3_per_atom": 16.25, "magnetic_order": "none", "formation_energy_with_spin_orbit_eV_per_atom": -0.217, "band_gap_with_spin_orbit_eV": 0.0, "states_at_fermi_level_with_spin_orbit_per_eV_per_atom": 0.68, "dimensions_of_bonding": 3, "is_polar": false, "nearest_neighbours_Å": {"Zn–Zn": 2.43, "Ta–Zn": 2.88, "Zr–Zn": 2.92}, "neighbours": {"Zr": "12 Zn at 2.92 Å and 2 Zr at 3.10 Å", "Ta": "12 Zn at 2.88 Å and 2 Ta at 3.10 Å", "Zn": "5 Zn (2 at 2.43, 1 at 2.52 and 2 at 3.10 Å), 2 Ta at 2.88 Å and 4 Zr at 2.92 Å"}, "lowest_mixture_of_other_formulas": [{"formula": "ZrZn2", "space_group": "Fd-3m", "share_of_atoms": 0.667, "formation_energy_eV_per_atom": -0.374, "structure_is_from": "the Materials Project"}, {"formula": "TaZn2", "space_group": "P6_3/mmc", "share_of_atoms": 0.333, "formation_energy_eV_per_atom": -0.16, "structure_is_from": "the Materials Project"}], "energy_above_that_mixture_meV_per_atom": 86}, "structure": {"cell": {"a": 7.385, "c": 3.097}, "sites": [["Zr", "2c", "1/3", "2/3", 0], ["Ta", "1a", 0, 0, 0], ["Zn", "6k", 0.3294, 0, 0.5]], "relaxed_in": "r²SCAN", "before_relaxation": {"source": "a calculated one from the Alexandria database", "space_group": "P6/mmm", "cell": {"a": 7.486, "c": 3.098}, "sites": [["Zr", "2c", "1/3", "2/3", 0], ["Ta", "1a", 0, 0, 0], ["Zn", "6k", 0.3295, 0, 0.5]]}}, "notes_on_the_results": {"notes": ["No lower state came from starting with parallel or opposed spins. The first, coarse run had moments, which died in the relaxation."]}, "run_times": {"relaxation_and_ground_state": ["The learned potential PET-MAD, first guess at the structure, which DFT may not use (9 atoms): 13 s on 4 vCPUs (Intel Xeon).", "r²SCAN single point, 11 runs: from 6 s (9 atoms, 275 k-points, light settings) to 21 s (18 atoms, 150 k-points, spin-polarised, light settings) on 4 vCPUs (AMD EPYC), summing to 1.9 min.", "r²SCAN single point (18 atoms, 198 k-points, spin-polarised, light settings): 19 s on 16 vCPUs (AMD EPYC).", "r²SCAN relaxation, 3 runs (9 atoms): from 8 s to 11 s (both of those: 300 k-points, spin-polarised, 5 steps) on 16 vCPUs (AMD EPYC), summing to 28 s.", "r²SCAN single point with band energies (9 atoms, 351 k-points, bands at 152 k-points): 11 s on 16 vCPUs (AMD EPYC).", "r²SCAN single point with density of states (9 atoms, 160 k-points, 1,280-point k-mesh for the density of states): 22 s on 4 vCPUs (Intel Xeon).", "r²SCAN+SOC single point with density of states (9 atoms, 160 k-points, 1,280-point k-mesh for the density of states): 14 s on 16 vCPUs (AMD EPYC).", "Together these used 29 vCPU-minutes."]}}